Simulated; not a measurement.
{"formula": "NiGa", "space_group": "Pm-3m", "property": "relaxed structure and ground state", "method": {"name": "LAK", "program": "VASP 6.6.1", "in_general": "The crystal is relaxed with density functional theory in VASP, a plane-wave PAW code, using LAK, a meta-GGA functional, with spin. DFT starts from a learned potential's guess (PET-MAD or PET-OMat) where that lies near the starting structure, and from the starting structure too where the guess goes far. A few collinear magnetic orders are tried wherever a moment survives, and the relaxation keeps the starting symmetry unless such an order lowers it. All this is at 0 K, for perfectly ordered crystals, without zero-point energy, spin–orbit coupling, a Hubbard U or long-range dispersion forces. VASP gives the energies, forces and stresses, and our own optimiser moves the atoms and the cell, with the stress corrected for the finite cutoff."}, "structure": {"cell": {"a": 2.923}, "sites": [["Ni", "1a", 0, 0, 0], ["Ga", "1b", 0.5, 0.5, 0.5]], "relaxed_in": "LAK", "starting_structure": "a measured one from the Crystallography Open Database", "before_relaxation": {"space_group": "Pm-3m", "cell": {"a": 2.886}, "sites": [["Ni", "1a", 0, 0, 0], ["Ga", "1b", 0.5, 0.5, 0.5]]}}, "values": {"volume_Å3_per_atom": 12.49, "density_g_per_cm3": 8.54, "formation_energy_eV_per_atom": -0.278, "band_gap_eV": 0.0, "magnetic_order": "none"}, "measured": ["Measured at an unlisted temperature: a = 2.886 Å (Guérin and Guivarc’h, Journal of Applied Physics 66, 2122, 1989; COD 1523760). The relaxed volume is 3.9% larger."], "notes_on_the_results": {"notes": ["Relaxed NiGa: space group Pm-3m, 2 atoms in the primitive cell, 12.49 Å³ per atom, 8.54 g/cm³", "Neighbours: Ni has 8 Ga at 2.53 Å and 6 Ni at 2.92 Å. Ga has 8 Ni at 2.53 Å and 6 Ga at 2.92 Å.", "Formation energy: −0.278 eV per atom, from ferromagnetic fcc Ni (space group Fm-3m) and α-Ga (space group Cmce).", "Magnetism: no moments. No lower state came from starting with parallel spins. The first, coarse run had moments, which died in the relaxation.", "Band gap (LAK): none, so it is a metal. The density of states at the Fermi level, averaged over about 0.1 eV, is 0.42 per eV per atom."]}, "run_times": {"this_calculation": ["VASP, LAK single point, 3 runs (2 atoms, light settings): from 14 s (1,458 k-points) to 26 s (1,458 k-points, spin-polarised) on 4 vCPUs (AMD EPYC), summing to 59 s.", "The learned potential PET-OMat, finite-difference Hessian to precondition DFT's relaxation, 3 runs (2 atoms): 9 to 12 s each on 4 vCPUs (AMD EPYC), summing to 32 s.", "VASP, LAK relaxation, 3 runs (2 atoms, 3 steps): from 79 s (2,048 k-points, spin-polarised) to 96 s (4,394 k-points) on 4 vCPUs (AMD EPYC), summing to 4.3 min.", "VASP, LAK single point with band energies (2 atoms, 13×13×13 k-mesh, bands at 176 k-points): 48 s on 4 vCPUs (AMD EPYC).", "Together these used 27 vCPU-minutes."]}}